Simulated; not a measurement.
{"series": "Capture at the levels of Ca_Hf–Zr_Hf in monoclinic HfO₂", "what_changes": "the charge", "about": "These values are gathered from the members' own records, and the series may have further members that aren't given here. A pair of members is compared in the methods that have both. The methods disagree on it if two put it in opposite orders, each by more than any stated margin, and it's otherwise too close to tell if one is within that margin. Signs are counted likewise. A percentage is null where the mean size is within the margin. Agreement between methods doesn't show that they're right.", "quantities": [{"quantity": "the level above the valence band, in eV", "methods_and_checks": ["DFT, in supercells of 120 to 224 sites, with the screened hybrid HSE06, r²SCAN with 1/ε∞ of exact exchange (DD-r²SCAN), the middle-range hybrid HISS and plain r²SCAN. Each has its own band edges and its own curves, along the line between the two charges' minima. A small v is a vacancy. HSE06's levels passed their lab check, missing 55 measured ones, mostly in Si, Ge and GaN, by 0.13 eV on average (10% of the gap), while HISS's and r²SCAN's failed it. HSE06's differences within a host missed by 0.14 eV, nearly their own mean size, its only three in oxides were about 0.4 eV too shallow, and no gate oxide or silicon nitride was checked."], "members": [{"member": "(0/-1)", "note": "-1 is never the stable charge. Its own record has further notes.", "DD-r²SCAN": 1.76, "HISS": 2.05, "r²SCAN": 0.54}, {"member": "(-1/-2)", "note": "-1 is never the stable charge. Its own record has further notes.", "HSE06": 0.89, "DD-r²SCAN": 1.34, "HISS": 1.37, "r²SCAN": 0.22}]}, {"quantity": "the mean of the two charges' relaxation energies, in eV", "methods_and_checks": ["DFT, in supercells of 120 to 224 sites, with the screened hybrid HSE06, r²SCAN with 1/ε∞ of exact exchange (DD-r²SCAN), the middle-range hybrid HISS and plain r²SCAN. Each has its own band edges and its own curves, along the line between the two charges' minima. A small v is a vacancy. These missed their lab check: 20 in HSE06, mostly in GaN, were too large by 0.17 eV on average (53% of their mean), as an offset and not a factor, though changes within a host were good to 28%."], "members": [{"member": "(0/-1)", "note": "-1 is never the stable charge. Its own record has further notes. HSE06's, DD-r²SCAN's, HISS's and r²SCAN's rest on an extended curve.", "HSE06": 3.45, "DD-r²SCAN": 3.7, "HISS": 4.17}, {"member": "(-1/-2)", "note": "-1 is never the stable charge. Its own record has further notes. HSE06's, DD-r²SCAN's, HISS's and r²SCAN's rest on an extended curve.", "HSE06": 1.52, "DD-r²SCAN": 1.51, "HISS": 1.61}]}, {"quantity": "the classical barrier to capturing an electron, in eV, where the level is in the gap and the curves give one under 2.5", "methods_and_checks": ["DFT, in supercells of 120 to 224 sites, with the screened hybrid HSE06, r²SCAN with 1/ε∞ of exact exchange (DD-r²SCAN), the middle-range hybrid HISS and plain r²SCAN. Each has its own band edges and its own curves, along the line between the two charges' minima. A small v is a vacancy. These missed their lab check: half of 16 in HSE06 were 0.12 to 2.3 eV where the measured activation energy is under 0.09, so a high one doesn't show that the real capture is slow."], "members": [{"member": "(0/-1)", "note": "-1 is never the stable charge. Its own record has further notes. HSE06's is not found, as too few points count. r²SCAN's rests on an extended curve.", "r²SCAN": 0.0}, {"member": "(-1/-2)", "note": "-1 is never the stable charge. Its own record has further notes."}]}, {"quantity": "the classical barrier to capturing a hole, in eV, where the level is in the gap and the curves give one under 2.5", "methods_and_checks": ["DFT, in supercells of 120 to 224 sites, with the screened hybrid HSE06, r²SCAN with 1/ε∞ of exact exchange (DD-r²SCAN), the middle-range hybrid HISS and plain r²SCAN. Each has its own band edges and its own curves, along the line between the two charges' minima. A small v is a vacancy. These missed their lab check: half of 16 in HSE06 were 0.12 to 2.3 eV where the measured activation energy is under 0.09, so a high one doesn't show that the real capture is slow."], "members": [{"member": "(0/-1)", "note": "-1 is never the stable charge. Its own record has further notes. HISS's rests on an extended curve."}, {"member": "(-1/-2)", "note": "-1 is never the stable charge. Its own record has further notes. HSE06's, DD-r²SCAN's, HISS's and r²SCAN's rest on an extended curve.", "HSE06": 0.05, "DD-r²SCAN": 0.0, "HISS": 0.0}]}]}